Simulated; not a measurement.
{"film": "amorphous La₂Si₂O₇", "gas": "H₂", "method": "Plane-wave PAW DFT in VASP 6.6.1, at Γ, in fixed periodic cells with one neutral molecule or atom of the gas. The learned potential PET-MAD-S 1.6, with D3, proposed the sites and paths, and chose the optimiser's steps. Any structure here was then relaxed on r²SCAN+rVV10's own forces, with a cutoff of 400 eV and VASP's standard PAW datasets for most non-metals. Those settings also gave the vibrations, and leave multiple bonds such as N₂'s about 1% too long. Energies are single points at those structures, with more accurate datasets and a cutoff of 600 eV, in r²SCAN+rVV10, rev-vdW-DF2, PBE0-D3(BJ) and r²SCAN. The last lacks long-range dispersion, and any of them may prefer another site or path than the first's. Spin is assumed to be absent. Energies have no zero-point or thermal term, unless they say so.", "cells": "The film is modelled by 6 periodic cells, with no surface, which were chosen from 8 for a low energy, a wide gap and few dangling bonds. First the learned potential PET-MAD-S 1.6 quenched them from the melt at a median of about 70 K/ps, with springs to keep hot anions from pairing. r²SCAN, in an earlier build of our DFT code, then aged each by keeping whichever of over 100 local disturbances lowered it, and r²SCAN+rVV10 relaxed it to zero stress. This case tried 5 of them, with their atoms relaxed again in VASP.", "check_against_measurements": "This case has no verdict of its own. r²SCAN+rVV10's medians, with zero-point energy, were compared with measurements by marks that were set beforehand. Plain, melt-quenched amorphous SiO₂ passes, against silica glass. For He, Ne, H₂, O₂, Ar and N₂ the barriers to diffusion are off by 0.11 eV (14%) on average, and the permeabilities, at 200 to 1,000 °C, by a factor of 5. With Kr too, the permeabilities' activation energies are off by 0.16 eV (19%). Ar's barriers are too high, and O₂'s and N₂'s too low. SiO₂ of ordinary density that was built by bond switching is too open: its permeabilities are about 30 times too high, and their activation energies just miss their mark of 25%. A looser set of four barriers to diffusion, whose real films may differ from these cells, is off by 44%, and misses its mark of 35%. He's in amorphous ZrSiO₄ is within 1%, and water's is too low by under 10% in SiO₂ and by about a quarter in porous SiCOH, but H₂'s in hydrogenated carbon is six times too high. Against membranes that probably have pores or defects, with no mark, the activation energies of He and H₂ in SiC:H are six to eight times too high, and in the most methylated SiCOH, He's is about 20% too high and CO₂'s a third of the measured one. So a deposited film may pass a gas far more easily than these cells do.", "known_errors": "These are of the barrier to permeation in r²SCAN+rVV10, with percentages of the values' mean size. A case's cells scatter by 0.42 eV (37%) on average, as a standard deviation, so a median of five is itself rough. In cells of 22 films, nearly all of light elements, eight k-points or single points in a second code (our DFT code) each moved it by under 0.01 eV (under 1%) on average. Relaxing at the final settings moved it by 0.02 eV (1%), mostly through one cell that fell by a fifth. In the learned potential, eight copies of the cell with one molecule lowered it by 0.04 eV (3%) on average, and by up to 0.12 eV, in the 20 that converged. A harder search from another seed gave the same value, to 0.03 eV, in 24 of 28 cells, a lower one in two, a higher one in one, and no path in one. ", "film_alone": {"atoms_in_a_cell": {"La": 20, "O": 70, "Si": 20}, "density_g_per_cm3": 4.71, "median_gap_at_Γ_eV": {"r²SCAN+rVV10": 4.51, "rev-vdW-DF2": 3.98, "PBE0-D3(BJ)": 6.59, "r²SCAN": 4.6}}, "definitions": "A cell's path is the lowest that was found on which the gas can go on without end, in any one direction, through the periodic film. A window is a narrow place between two voids, and a top is a maximum of the energy along a path. The barrier to permeation is the highest top's energy minus the free gas's, and is negative where the whole path lies below that. The barrier to diffusion is that top's energy minus the cell's lowest site's, for a gas that has come to equilibrium among the sites. The gas has to stay whole, with no new covalent bond, though it may bind to a metal's ion, and H₂O, NH₃, HF and H₂ to any cation. Nothing here includes pinholes, cracks, grain boundaries, pores wider than a cell or transport after a reaction, any of which can carry far more in a real film. The potential searched the windows, dropping any hop in which the gas reacts, and it alone shows that a path joins up. DFT converged those of its tops that could be the highest, and their rivals, and then relaxed to both sides of the highest. A ring is a loop of the film's bonds at that top. The gas is followed in straight lines from the top to the minima on both sides, and may cross the smallest ring well before or after the top, which counts only if that ring is still whole. A larger ring is also named if one was found around the gas at the top. A top's lowest vibration is taken for the one along the path, and is left out. The gas's vibrations are harmonic, with the film held. One whose force constant is negative or under 0.05 eV/Å² is listed as soft, and is raised to that wherever it's used. The film's strain energy is that of its atoms as they stand, with the gas taken away, minus the relaxed film's. Two of the film's atoms count as bonded up to 0.33 Å beyond their covalent radii's sum, but not a metal to a metal, Si or Ge, nor two cations that only share an edge. A bond is listed as broken or made only if their distance also changes by more than 0.5 Å.", "cells_with_a_value": 5, "doubts": ["Some of these results are doubtful; see the notes after them."], "median_barrier_to_permeation_eV": {"r²SCAN+rVV10": 0.97, "rev-vdW-DF2": 1.06, "PBE0-D3(BJ)": 0.88, "r²SCAN": 1.08}, "methods_with_dispersion_agree_on_that": {"on_the_sign": true, "spread_eV": 0.18, "as_a_percent_of_r²SCAN+rVV10's": 19}, "median_barrier_to_diffusion_eV": {"r²SCAN+rVV10": 1.09, "rev-vdW-DF2": 1.1, "PBE0-D3(BJ)": 1.02, "r²SCAN": 1.1}, "r²SCAN+rVV10's_medians_with_the_gas's_zero-point_energy_eV": {"permeation": 1.13, "diffusion": 1.12}, "rough_permeability": {"about": "By transition-state theory at each cell's highest top alone: (kT/h) × (q_top/q_gas) × exp(−E/kT) × L²/(3V) ÷ RT. E is the barrier to permeation with no zero-point energy, L the path's repeat and V the cell's volume. q_top is the partition function of the gas's vibrations there, less the lowest, and q_gas the free ideal gas's in a unit volume, both from the bottoms of their wells. Every method takes r²SCAN+rVV10's vibrations. For a dilute gas, the flux through a film is this times the difference in pressure, divided by the thickness. It leaves out other paths and tops, tunnelling, the film's own motion and any change in the film on heating. It's therefore uncertain by a power of ten at best, and by many where the barrier is high, the film is cold or the cells differ.", "median_log10_of_mol_per_m_s_Pa": {"25 °C": {"r²SCAN+rVV10": -31.5, "rev-vdW-DF2": -33.1, "PBE0-D3(BJ)": -30.1, "r²SCAN": -33.4}, "200 °C": {"r²SCAN+rVV10": -24.8, "rev-vdW-DF2": -25.7, "PBE0-D3(BJ)": -24.0, "r²SCAN": -25.9}, "400 °C": {"r²SCAN+rVV10": -21.3, "rev-vdW-DF2": -22.0, "PBE0-D3(BJ)": -20.9, "r²SCAN": -22.1}, "900 °C": {"r²SCAN+rVV10": -17.7, "rev-vdW-DF2": -18.1, "PBE0-D3(BJ)": -17.8, "r²SCAN": -18.2}}, "r²SCAN+rVV10's_in_each_cell": {"25 °C": [-33.5, -27.1, -29.2, -33.0, -31.5], "200 °C": [-26.2, -21.9, -23.4, -25.9, -24.8], "400 °C": [-22.5, -19.3, -20.4, -22.2, -21.3], "900 °C": [-18.6, -16.6, -17.3, -18.5, -17.7]}}, "by_cell": {"cell 1": {"search": "The potential tried 75 windows and relaxed 99 hops among 55 sites, in 58,780 force calls. The path repeats after 11.7 Å. DFT was run at 7 of its 17 tops, and at 9 of rival paths.", "highest_top": {"energy_above_the_free_gas_eV": {"r²SCAN+rVV10": 1.06, "rev-vdW-DF2": 1.12, "PBE0-D3(BJ)": 0.99, "r²SCAN": 1.17}, "r²SCAN+rVV10": {"it_is": "a converged saddle", "zero-point_energy_above_the_free_gas's_eV": 0.16, "gas's_wavenumbers_per_cm": [540, 660, 750, 880, 4180], "gas's_bonds_Å": [0.754], "nearest_contacts_Å": "H···O 1.99, H···O 2.04, H···O 2.40, H···Si 2.44, H···La 2.49, H···O 2.53", "gas's_Bader_charge": -0.02, "from_its_centre_to_the_untouched_film's_nearest_atom_Å": 1.73, "film's_largest_move_Å": "O 0.89", "film's_strain_energy_eV": 0.76, "film's_bonds_changed": {"broken": {"La–O": 1}, "made": {"La–O": 1}}, "gas's_atoms_from_its_centre_Å": "H -0.01 0.37 -0.06; H 0.01 -0.37 0.06", "film's_atoms_within_4_Å_of_that_centre": "O -0.61 -1.83 1.27; O 0.37 1.76 -1.51; O -0.05 -1.08 -2.22; La 0.72 0.06 2.41; O -1.86 1.17 1.46; Si 1.90 1.44 -1.13; Si 1.45 -1.47 -1.84; O 2.33 -0.09 -1.58; La -2.81 -0.47 0.05; O 2.40 1.51 0.42; O 1.64 -2.32 -0.49; O -0.13 2.95 1.90; O -2.70 0.02 -2.37; La -1.02 3.48 -0.49; La -0.64 0.69 -3.55; Si -1.50 -2.29 2.56; Si -1.48 2.21 2.65; La -0.01 -3.91 0.20"}}, "barrier_to_diffusion_eV": {"r²SCAN+rVV10": 1.11, "rev-vdW-DF2": 1.1, "PBE0-D3(BJ)": 1.09, "r²SCAN": 1.1}, "the_step_across_that_top_in_r²SCAN+rVV10": {"gas's_move_Å": 1.8, "film's_largest_move_Å": 1.9, "smallest_ring_found_that_the_gas_passes_through": "La₃SiO₄", "top_above_the_minima_on_its_two_sides,_at_the_relaxations'_settings_eV": [0.45, 0.32]}}, "cell 2": {"search": "The potential tried 71 windows and relaxed 42 hops among 48 sites, in 27,767 force calls. The path repeats after 11.1 Å. DFT was run at 3 of its 6 tops, and at 2 of rival paths.", "highest_top": {"energy_above_the_free_gas_eV": {"r²SCAN+rVV10": 0.72, "rev-vdW-DF2": 0.74, "PBE0-D3(BJ)": 0.7, "r²SCAN": 0.85}, "r²SCAN+rVV10": {"it_is": "a converged saddle", "zero-point_energy_above_the_free_gas's_eV": 0.13, "gas's_wavenumbers_per_cm": [280, 410, 540, 810, 4470], "gas's_bonds_Å": [0.737], "nearest_contacts_Å": "H···O 2.05, H···O 2.33, H···O 2.37, H···O 2.40, H···O 2.46, H···Si 2.65", "gas's_Bader_charge": -0.01, "from_its_centre_to_the_untouched_film's_nearest_atom_Å": 1.79, "film's_largest_move_Å": "O 1.08", "film's_strain_energy_eV": 0.31, "film's_bonds_changed": {"broken": {"La–O": 1}, "made": {"La–O": 2}}, "gas's_atoms_from_its_centre_Å": "H 0.00 0.23 -0.29; H 0.00 -0.23 0.28", "film's_atoms_within_4_Å_of_that_centre": "O 0.20 -0.28 -2.26; O 0.10 1.41 1.98; O -2.21 0.28 1.07; O 1.70 -1.81 -0.54; O 1.64 -0.74 1.86; Si 1.55 -1.08 -1.99; Si -1.55 1.64 1.68; Si 1.60 0.84 2.23; Si 2.60 -1.52 0.82; O -1.54 2.79 0.58; O -2.16 -1.89 -1.71; O 1.36 2.84 -1.14; O 2.61 1.85 1.47; O 2.82 -0.06 -2.10; La -2.23 -1.67 2.27; O -0.96 -3.37 1.36; La -3.64 0.12 -1.19; O 3.88 -0.62 0.50"}}, "barrier_to_diffusion_eV": {"r²SCAN+rVV10": 0.82, "rev-vdW-DF2": 0.77, "PBE0-D3(BJ)": 0.81, "r²SCAN": 0.82}, "the_step_across_that_top_in_r²SCAN+rVV10": {"gas's_move_Å": 2.5, "film's_largest_move_Å": 0.7, "smallest_ring_found_that_the_gas_passes_through": "La₂Si₄O₆", "top_above_the_minima_on_its_two_sides,_at_the_relaxations'_settings_eV": [0.16, 0.41]}}, "cell 3": {"search": "The potential tried 74 windows and relaxed 88 hops among 52 sites, in 59,332 force calls. The path repeats after 12.1 Å. DFT was run at 5 of its 10 tops, and at 3 of rival paths. It found a dip beside the highest, and so searched on beyond that.", "highest_top": {"energy_above_the_free_gas_eV": {"r²SCAN+rVV10": 0.84, "rev-vdW-DF2": 0.93, "PBE0-D3(BJ)": 0.97, "r²SCAN": 0.97}, "r²SCAN+rVV10": {"it_is": "a converged saddle", "zero-point_energy_above_the_free_gas's_eV": 0.13, "gas's_wavenumbers_per_cm": [480, 580, 630, 790, 4020], "gas's_bonds_Å": [0.763], "nearest_contacts_Å": "H···O 1.99, H···O 2.43, H···O 2.53, H···O 2.60, H···La 2.60, H···O 2.60", "gas's_Bader_charge": -0.02, "from_its_centre_to_the_untouched_film's_nearest_atom_Å": 1.97, "film's_largest_move_Å": "La 1.02", "film's_strain_energy_eV": 0.89, "film's_bonds_changed": {"broken": {"La–O": 4}, "made": {"La–O": 3}}, "gas's_atoms_from_its_centre_Å": "H 0.18 0.33 0.07; H -0.18 -0.33 -0.07", "film's_atoms_within_4_Å_of_that_centre": "O -0.95 -2.16 -0.14; La 2.41 -0.68 -0.79; O 0.83 -0.36 -2.47; O 0.06 -1.56 2.13; O -0.94 2.09 1.31; O -2.67 0.26 0.65; Si -1.20 -2.28 1.43; O 1.97 2.18 0.43; La 0.09 2.95 -0.77; La 0.91 1.10 2.76; Si -2.44 1.85 0.72; O -1.85 0.04 -2.59; Si -0.40 0.49 -3.16; O -2.33 2.34 -0.85; O 2.93 -0.02 1.82; O -0.02 2.08 -3.02; La -1.76 -2.46 -2.20; O -2.71 -1.92 1.99"}}, "barrier_to_diffusion_eV": {"r²SCAN+rVV10": 1.09, "rev-vdW-DF2": 1.14, "PBE0-D3(BJ)": 1.23, "r²SCAN": 1.1}, "the_step_across_that_top_in_r²SCAN+rVV10": {"gas's_move_Å": 1.3, "film's_largest_move_Å": 2.0, "smallest_ring_found_that_the_gas_passes_through": "La₃Si₂O₅", "top_above_the_minima_on_its_two_sides,_at_the_relaxations'_settings_eV": [0.47, 0.24]}}, "cell 4": {"search": "The potential tried 74 windows and relaxed 53 hops among 45 sites, in 41,343 force calls. The path repeats after 11.6 Å. DFT was run at 1 of its 6 tops, and at 0 of rival paths.", "highest_top": {"energy_above_the_free_gas_eV": {"r²SCAN+rVV10": 1.03, "rev-vdW-DF2": 1.11, "PBE0-D3(BJ)": 0.86, "r²SCAN": 1.13}, "r²SCAN+rVV10": {"it_is": "a converged saddle", "zero-point_energy_above_the_free_gas's_eV": 0.17, "gas's_wavenumbers_per_cm": [490, 600, 870, 1000, 4130], "gas's_bonds_Å": [0.756], "nearest_contacts_Å": "H···O 2.03, H···Si 2.29, H···O 2.38, H···La 2.47, H···O 2.53, H···O 2.55", "gas's_Bader_charge": -0.01, "from_its_centre_to_the_untouched_film's_nearest_atom_Å": 0.85, "film's_largest_move_Å": "O 1.86", "film's_strain_energy_eV": 0.79, "part_of_that_which_stays_once_the_film_is_relaxed_without_the_gas_eV": 0.12, "film's_bonds_changed": {"broken": {"La–O": 7}, "made": {"La–O": 2}}, "gas's_atoms_from_its_centre_Å": "H -0.11 -0.36 -0.07; H 0.11 0.36 0.07", "film's_atoms_within_4_Å_of_that_centre": "O 0.00 -2.21 0.76; Si 0.54 -1.26 1.93; La 0.64 0.44 -2.34; O -1.84 1.27 1.09; O 1.94 -0.56 1.54; O -1.44 1.62 -1.51; O -0.42 -0.16 2.68; Si -1.62 2.31 -0.08; O 1.47 -1.92 -1.66; O 1.96 2.27 -1.07; O -0.23 3.17 0.23; Si -1.63 0.92 2.66; La 3.30 -1.15 -0.11; O -1.23 -1.24 -3.25; Si 1.08 3.58 -0.71"}}, "barrier_to_diffusion_eV": {"r²SCAN+rVV10": 1.15, "rev-vdW-DF2": 1.19, "PBE0-D3(BJ)": 1.02, "r²SCAN": 1.12}, "the_step_across_that_top_in_r²SCAN+rVV10": {"gas's_move_Å": 3.4, "film's_largest_move_Å": 2.1, "smallest_ring_found_that_the_gas_passes_through": "La₂Si₃O₅", "top_above_the_minima_on_its_two_sides,_at_the_relaxations'_settings_eV": [1.1, 0.27]}}, "cell 5": {"search": "The potential tried 72 windows and relaxed 57 hops among 53 sites, in 42,529 force calls. The path repeats after 16.4 Å. DFT was run at 3 of its 10 tops, and at 0 of rival paths.", "highest_top": {"energy_above_the_free_gas_eV": {"r²SCAN+rVV10": 0.97, "rev-vdW-DF2": 1.06, "PBE0-D3(BJ)": 0.88, "r²SCAN": 1.08}, "r²SCAN+rVV10": {"it_is": "the highest of a few structures that were relaxed across the path, as no saddle converged near the proposed one", "zero-point_energy_above_the_free_gas's_eV": 0.16, "gas's_wavenumbers_per_cm": [440, 540, 650, 930, 4410], "gas's_bonds_Å": [0.74], "nearest_contacts_Å": "H···O 1.96, H···O 2.08, H···O 2.24, H···O 2.45, H···Si 2.46, H···Si 2.48", "gas's_Bader_charge": -0.02, "from_its_centre_to_the_untouched_film's_nearest_atom_Å": 1.76, "film's_largest_move_Å": "O 0.52", "film's_strain_energy_eV": 0.39, "film's_bonds_changed": "none", "gas's_atoms_from_its_centre_Å": "H -0.33 -0.16 0.01; H 0.33 0.16 -0.01", "film's_atoms_within_4_Å_of_that_centre": "O 1.50 1.05 1.30; O -1.95 0.07 -1.28; O -0.58 -2.11 -1.07; O 1.64 -1.70 0.91; O -0.26 2.17 -1.36; Si 1.80 -0.41 1.88; Si -1.14 1.11 -2.21; La -0.60 2.48 0.96; Si -2.06 -1.53 -1.12; O -2.18 0.75 1.61; La 1.29 -1.68 -2.48; O -0.12 0.60 -3.36; O -2.96 -1.91 0.14; O 1.09 -0.73 3.38; O 2.71 0.38 -2.63; La -0.22 -3.76 0.57; O -0.40 -2.83 2.68; Si -2.13 0.84 3.21; La 3.08 2.50 -0.39"}}, "barrier_to_diffusion_eV": {"r²SCAN+rVV10": 0.89, "rev-vdW-DF2": 0.91, "PBE0-D3(BJ)": 0.87, "r²SCAN": 0.88}, "the_step_across_that_top_in_r²SCAN+rVV10": {"gas's_move_Å": 3.2, "film's_largest_move_Å": 0.4, "smallest_ring_found_that_the_gas_passes_through": "La₂Si₃O₅", "top_above_the_minima_on_its_two_sides,_at_the_relaxations'_settings_eV": [0.65, 0.6]}}}, "notes_on_the_results": {"doubts": ["The search in cell 1 stopped at its limit, so a lower path is more likely to have been missed there.", "In r²SCAN+rVV10 the gas stops in a dip beside cell 3's highest top, and the top beyond that dip wasn't found, so the value is only a lower bound for that path.", "The search in cell 3 stopped at its limit, so a lower path is more likely to have been missed there.", "At cell 5's highest top, the relaxation stopped at its limit, with forces of up to 0.04 eV/Å."]}, "run_times": ["r²SCAN+rVV10 relaxation and vibrations of the free gas, in VASP (2 atoms): 198 s on 16 vCPUs (AMD EPYC).", "single points in r²SCAN+rVV10, then rev-vdW-DF2, then r²SCAN, then PBE0-D3(BJ), in VASP, 16 runs (2 to 112 atoms): 162 to 8,313 s each on 16 vCPUs (AMD EPYC, Intel Xeon).", "r²SCAN+rVV10 relaxation of the film alone, in VASP, 10 runs (110 atoms): 386 to 2,572 s each on 16 vCPUs (AMD EPYC, Intel Xeon).", "the search for sites and paths with the learned potential PET-MAD-S 1.6, 5 runs (112 atoms): 4,446 to 10,409 s each on 16 vCPUs (AMD EPYC).", "r²SCAN+rVV10 relaxation of the gas at a site, in VASP, 19 runs (112 atoms): 351 to 7,282 s each on 16 vCPUs (AMD EPYC, Intel Xeon).", "r²SCAN+rVV10 search for the saddle at a top, in VASP, 34 runs (112 atoms): 602 to 21,123 s each on 16 vCPUs (AMD EPYC, Intel Xeon).", "r²SCAN+rVV10 relaxations from both sides of the highest top, in VASP, 5 runs (112 atoms): 2,379 to 11,796 s each on 16 vCPUs (AMD EPYC, Intel Xeon).", "single points in r²SCAN+rVV10, in VASP, 10 runs (110 atoms): 648 to 2,967 s each on 16 vCPUs (AMD EPYC, Intel Xeon).", "r²SCAN+rVV10 vibrations of the gas in the held film, in VASP, 10 runs (112 atoms): 1,445 to 3,026 s each on 16 vCPUs (AMD EPYC, Intel Xeon)."]}